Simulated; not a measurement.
{"film": "amorphous In–Ga oxide (In:Ga = 1:2)", "defect": "one added H", "method": "Plane-wave PAW DFT in VASP 6.6.1, with the potentials In_d, Ga_d_GW, Zn, O and H, at 450 eV, in a periodic amorphous cell of about 72 metal atoms, made self-consistent at the one k-point (¼, ¼, ¼). Each run begins with a rough one in PBEsol, which in a charged cell gives a BRMIX warning, as it starts from neutral atoms. Every run is a single point at a structure that r²SCAN relaxed in our DFT code, in a cell that a learned potential had quenched. A defect's structure is a minimum from a search about one site. It needn't be the lowest there, nor its charge the stable one. The cell has one defect for about 100 O, and a uniform background cancels any charge. Its O are matched to the perfect film's by the least movement, which also names any vacant site, and a distance from the defect is from the nearest of that site and its H. The O K edge is the absorption of X-rays by one O's 1s electron, in the dipole approximation, as the mean of three polarisations. The cell is made self-consistent, without spin, with a whole 1s electron or half of one taken from that O and from the cell, in the meta-GGA r²SCAN or LAK. With that density held, the empty levels are found at four special k-points. A line's energy is its level, plus the cost in total energy of the whole hole in the same functional, plus one constant for each method, which puts crystalline ZnO's highest peak at 537.6 eV, the median of seven published spectra, which span 1.1 eV. Lines are Gaussians, 1 eV wide at half height, and there are no vibrations or excitations of a second electron. Everything is for 528 to 548 eV. The edge is where the cross-section first reaches 0.25 Mb, the mean energy is weighted by it, and a peak is a maximum that stands out by 3% of the highest. An initial-state shift is the depth of r²SCAN's 1s level with no hole, less the mean in the perfect cell. For that, the levels of the half of the atoms that lie furthest from the defect are aligned with the perfect cell's. The O is the hydroxyl's, or at a vacancy the one within 4 Å whose level the vacancy changes most, up or down. It's compared with the O at the same site of the perfect film. A film's spectrum would be the mean over all its O. The initial-state shifts aren't corrected for the charged defect's periodic images or background. In, Ga and Zn count as bonded to O within 2.65, 2.35 and 2.5 Å, and to H within 2.45, 2.2 and 2.25, and H to O within 1.3.", "film's_making": "The film is modelled by 8 cubic, periodic and stoichiometric cells of 180 atoms, with no surface and no hydrogen of their own. A learned potential cooled each from a melt, at 10 K/ps from 1,900 to 700 K, at no pressure. r²SCAN relaxed the cells to zero pressure, though a cube keeps a shear stress of about 1 GPa, and aged them: it put a vacancy (neutral, and +2) or a proton at each O, or a hydride beside each metal atom, relaxed, undid that and relaxed again, and kept any form that was over 0.04 eV lower with no O–O or metal–metal bond. A wider search can still find lower ones. A sputtered or ALD film isn't made so, and its structure may differ.", "known_errors": "At three sites in r²SCAN with a whole hole, a 3×3×3 mesh in place of the four k-points changed the cross-section by 1% on average, and moved the edge and peaks by at most 0.1 eV, though a faint peak can come or go. No larger cell was tried, and no second code has repeated a spectrum.", "lab_check": "Six measured peaks of crystalline β-Ga₂O₃, In₂O₃ and Mg(OH)₂ were compared with our nearest ones. On the scale that we had fixed beforehand, from the highest peaks of ZnO and MgO, r²SCAN's with a whole hole were 1.0 eV off on average, or 30% of the peaks' spacing, which misses our bar of 15%. That matched different peaks of MgO, so after seeing the spectra we set the scale here on ZnO alone. On it the miss is 0.5 eV (15%) with a whole hole in either functional, which is no fresh test. Half a hole does as well on the oxides, but gives no separate first peak in the hydroxide. The heights weren't checked, and we found no measured spectrum of a film like these or of a defect.", "series": "O K edges: added H atoms in amorphous In–Ga oxide (In:Ga = 1:2)", "cell": {"name": "cell 1, site 135", "atoms_with_no_defect": "In24 Ga48 O108", "side_Å": 13.02, "film's_density_g/cm³": 5.82}, "charge": "+1", "hydrogen_is": "a hydroxyl", "atoms_within_4_Å_of_the_defect_or_described_below,_by_their_numbers_in_this_cell,_xyz_in_Å": "H 180: 0.00 0.00 0.00; O 79: 0.78 -0.39 0.45; O 163: -1.29 0.84 -0.42; Ga 53: 1.86 -1.56 -0.55; Ga 70: -2.06 -0.38 -1.61; In 16: 0.72 0.17 2.55; Ga 62: -2.13 1.00 1.26; In 1: -0.51 2.66 -1.13; O 162: 0.49 -2.47 -1.56; O 74: -2.47 -0.85 1.64; O 82: -2.19 -2.03 -0.83; O 174: -1.11 1.28 2.79; O 112: 1.31 2.15 2.15; O 148: -0.14 -1.77 2.85; O 154: 1.47 3.08 -0.58; O 117: 3.46 -0.51 -0.05; O 156: -1.34 -0.15 -3.25; O 168: -1.23 3.22 0.96; Ga 56: -0.95 -3.39 -0.89; O 157: 2.18 -2.82 0.86; Ga 28: 0.66 -3.13 1.91; O 102: 0.19 2.27 -3.14; O 135: 2.58 -0.77 2.85; Ga 25: 2.64 2.73 1.00", "about_this_form": ["The film doesn't go back once this defect is undone, so its changes include a lasting rearrangement."], "O": "atom 79", "is": "a hydroxyl's O", "neighbours_(and_how_many_O_each_metal_has)": "Ga at 1.87 Å (5 O), In at 2.18 Å (6 O); H at 0.984 Å", "from_the_defect_Å": 0.98, "in_the_perfect_film": "Ga at 1.85 Å (5 O), Ga at 1.93 Å (5 O), In at 2.18 Å (5 O)", "moved_from_there_Å": 0.56, "initial-state_shift_in_r²SCAN_eV": 0.38, "of_which_the_change_from_the_perfect_film_eV": 0.22, "absorption_in_the_perfect_film": {"cross-section_in_Mb_at_every_0.5_eV_from_528_eV": {"r²SCAN, whole hole": "0.00 0.00 0.00 0.00 0.00 0.00 0.01 0.03 0.12 0.34 0.71 1.00 1.05 1.09 1.20 1.18 1.07 0.84 0.69 0.54 0.43 0.38 0.39 0.44 0.48 0.47 0.40 0.34 0.34 0.40 0.45 0.46 0.47 0.47 0.46 0.47 0.47 0.41 0.38 0.39 0.38", "r²SCAN, half a hole": "0.00 0.00 0.00 0.00 0.00 0.01 0.02 0.06 0.15 0.29 0.49 0.76 0.89 0.95 1.19 1.51 1.44 1.20 0.98 0.77 0.60 0.52 0.53 0.58 0.60 0.53 0.44 0.41 0.43 0.49 0.52 0.53 0.55 0.54 0.53 0.55 0.52 0.47 0.46 0.44 0.44", "LAK, whole hole": "0.00 0.00 0.00 0.00 0.00 0.00 0.01 0.03 0.13 0.39 0.75 0.98 0.99 1.09 1.20 1.15 1.02 0.79 0.66 0.53 0.41 0.36 0.38 0.41 0.43 0.44 0.39 0.33 0.34 0.39 0.44 0.46 0.48 0.47 0.45 0.46 0.46 0.40 0.36 0.37 0.36"}, "peaks_in_eV_(and_Mb)": {"r²SCAN, whole hole": "535.1 (1.20), 540.2 (0.49), 545.7 (0.48)", "r²SCAN, half a hole": "535.6 (1.54), 539.9 (0.60), 545.5 (0.55)", "LAK, whole hole": "535.0 (1.20), 540.3 (0.44), 544.2 (0.48)"}, "edge_eV": {"r²SCAN, whole hole": 532.33, "r²SCAN, half a hole": 532.37, "LAK, whole hole": 532.27}, "mean_energy_eV": {"r²SCAN, whole hole": 538.69, "r²SCAN, half a hole": 538.98, "LAK, whole hole": 538.66}}, "absorption_with_the_defect": {"cross-section_in_Mb_at_every_0.5_eV_from_528_eV": {"r²SCAN, whole hole": "0.00 0.00 0.00 0.00 0.00 0.00 0.00 0.00 0.00 0.02 0.08 0.25 0.52 0.74 0.70 0.63 0.69 0.76 0.75 0.72 0.75 0.80 1.03 1.26 1.17 1.02 0.99 0.93 0.78 0.64 0.61 0.68 0.65 0.52 0.42 0.34 0.31 0.31 0.29 0.28 0.29", "r²SCAN, half a hole": "0.00 0.00 0.00 0.00 0.00 0.00 0.00 0.00 0.02 0.04 0.10 0.20 0.36 0.55 0.62 0.64 0.66 0.71 0.72 0.69 0.66 0.64 0.62 0.68 0.80 0.95 1.18 1.34 1.31 1.14 1.02 1.07 1.00 0.84 0.65 0.50 0.45 0.42 0.38 0.37 0.37", "LAK, whole hole": "0.00 0.00 0.00 0.00 0.00 0.00 0.00 0.00 0.00 0.02 0.09 0.26 0.52 0.71 0.68 0.62 0.69 0.77 0.75 0.70 0.73 0.77 0.97 1.23 1.16 0.98 0.93 0.90 0.79 0.65 0.60 0.66 0.67 0.55 0.42 0.33 0.29 0.30 0.30 0.28 0.28"}, "peaks_in_eV_(and_Mb)": {"r²SCAN, whole hole": "534.6 (0.75), 536.6 (0.77), 539.6 (1.26), 543.7 (0.69)", "r²SCAN, half a hole": "536.9 (0.72), 541.7 (1.35), 543.5 (1.07)", "LAK, whole hole": "534.6 (0.72), 536.6 (0.78), 539.6 (1.24), 543.8 (0.68)"}, "edge_eV": {"r²SCAN, whole hole": 533.51, "r²SCAN, half a hole": 533.7, "LAK, whole hole": 533.49}, "mean_energy_eV": {"r²SCAN, whole hole": 539.94, "r²SCAN, half a hole": 540.75, "LAK, whole hole": 539.94}}, "change_from_the_perfect_film_eV": {"edge": {"r²SCAN, whole hole": 1.17, "r²SCAN, half a hole": 1.32, "LAK, whole hole": 1.22}, "mean energy": {"r²SCAN, whole hole": 1.25, "r²SCAN, half a hole": 1.77, "LAK, whole hole": 1.29}}, "run_times": ["r²SCAN ground state, with core levels and field gradients, in VASP, 2 runs (180 to 181 atoms): 533 to 952 s each on 16 vCPUs (AMD EPYC).", "r²SCAN single point with a core hole, and its absorption at that density, in VASP, 2 runs (180 to 181 atoms): 2,225 to 2,505 s each on 16 vCPUs (AMD EPYC, Intel Xeon).", "r²SCAN single point with half a core hole, and its absorption at that density, in VASP, 2 runs (180 to 181 atoms): 1,845 to 2,488 s each on 16 vCPUs (AMD EPYC, Intel Xeon).", "LAK single point with a core hole, and its absorption at that density, in VASP, 2 runs (180 to 181 atoms): 2,499 to 2,674 s each on 16 vCPUs (AMD EPYC).", "LAK ground state, with core levels and field gradients, in VASP, 2 runs (180 to 181 atoms): 874 to 890 s each on 16 vCPUs (Intel Xeon)."]}